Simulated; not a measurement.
{"formula": "MgAl2Br8", "space_group": "C2/c", "property": "orbital make-up of the electronic states", "method": {"name": "r²SCAN+rVV10, with Löwdin's projections of the states", "program": "our DFT code", "known_error": "In our tests on 61 crystals, our DFT code and VASP agreed within 0.05 eV on a centre and 1 point on a share nine times in ten, but another choice of orbitals often changes a share by 10 to 60% of itself, and typically moves a centre by 0.1 eV, or by 0.3 for an early metal's d and 0.7 for a metal's p."}, "notes": ["Our DFT code projects the states on free atoms' orbitals, made orthogonal by Löwdin's method, and our own script averages over energy, so counts and shares are approximate.", "A shell's centre is the mean energy of the middle 80% of its filled states, over all its element's atoms, and its marks are the means around their 10% and 90% points. Its count includes its share of the bonds, so a formally empty shell has one too.", "Energies are from the valence-band top, and states are counted down to −17 eV. A shell may have gaps between its marks, so its centre is a mean and needn't be a level. Weight in a distant band can pull a mark far out, and the centre too.", "The shares of the highest filled and the lowest empty state are means over any states that are degenerate with them. Those within 0.3 eV can differ, since a flatter band nearby can outweigh that state.", "These states are calculated without spin–orbit coupling, which would split Br 4p.", "The remaining notes are on the crystal's structure and ground state.", "The gap of a halide in r²SCAN+rVV10 is typically 25 to 35% too narrow, by our tests."], "caution": "Some of these results are doubtful; see the notes after them.", "values": {"filled_shells": {"Al 3p": {"electrons_per_atom": 1.6, "centre_eV": null, "lower_mark_eV": null, "upper_mark_eV": -1.7}, "Br 4p": {"electrons_per_atom": 5.4, "centre_eV": -1.54, "lower_mark_eV": -3.6, "upper_mark_eV": -0.2}}, "shares_within_0.3_eV_of_the_valence_band_top_percent": {"Br 4p": 98, "Al 3p": 1, "the rest": 1}, "shares_within_0.3_eV_of_the_conduction_band_bottom_percent": {"Br 4p": 20, "Al 3p": 6, "the rest": 74}, "shares_of_the_highest_filled_state_percent": {"Br 4p": 98, "Al 3p": 1, "the rest": 1}, "shares_of_the_lowest_empty_state_percent": {"Br 4p": 19, "Al 3p": 5, "the rest": 77}}, "structure": {"cell": {"a": 18.106, "b": 7.96, "c": 12.368, "beta": 131.67}, "sites": [["Mg", "4e", 0, -0.0073, 0.25], ["Al", "8f", 0.0881, 0.2547, 0.533], ["Br", "8f", 0.0729, 0.2327, 0.19], ["Br", "8f", 0.0898, 0.2547, 0.7239], ["Br", "8f", 0.1598, 0.0115, 0.5302], ["Br", "8f", 0.1661, 0.4887, 0.5514]], "relaxed_in": "r²SCAN+rVV10", "starting_structure": "a calculated one from the Alexandria database"}, "ground_state": {"method": "r²SCAN+rVV10", "program": "our DFT code", "energy_above_hull_meV_per_atom": 0, "magnetic_order": "none"}, "notes_on_the_results": {"notes": ["Part of Al 3p lies far down, among the s bands, which pull its lower mark down to −14.0 eV, and can pull its centre too, which comes out at −6.53 eV, so neither is given as a value.", "The rest of the states lies in shells that aren't named, such as most elements' outer s, or in no orbital, as between the atoms. At the conduction-band bottom it is so large that the named shells are a poor description. Most metals' empty p shells aren't projected on, so their neighbours' counts and shares take in part of that weight.", "The remaining notes are on the crystal's structure and ground state.", "The crystal's relaxation moved far from the starting structure."]}, "run_times": {"this_property": ["Our DFT code, r²SCAN+rVV10 single point with density of states (22 atoms, 4×4×4 k-mesh, 8×8×8 k-mesh for the density of states): 56 s on 16 vCPUs (AMD EPYC)."]}}